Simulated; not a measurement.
{"material": "amorphous SiO₂/largely crystalline HfO₂ with an oxide layer of Tb, at 10.9×10¹⁴ cations/cm²", "family": "thinner and thicker dipole layers between amorphous silica and largely crystalline hafnia", "design": {"dopant": "Tb", "codopant": null, "share": 50, "cations": 12}, "added_cations_1e14_per_cm2": {"Tb": 10.88}, "method": "Learned potentials made this structure. NEP89 quenched the two films, and PET-MAD relaxed them, and then, with every mass set to 25 u, melted the middle of the stack at 5000 K, held it at 3200 K for 4.5 ps, cooled it to 1400 K in 9 ps and then to 100 K, and relaxed it. r²SCAN in our DFT code at 500 eV (PAW, Γ point, dipole correction) then relaxed it for up to 12 steps, towards 0.12 eV/Å. Atoms tagged 0 stayed where the potentials put them, and those tagged 2 moved as one body. The undoped stacks' and crystalline oxides' values were calculated beforehand in our DFT code, with the same PAW files. A threshold shift is the vacuum step of a blank, which is the same stack with a layer of HfO₂, less this stack's. The learned potential is poor for open 4f shells, so it melted Y in place of Tb, and only the DFT relaxation tells the two apart. There Tb is trivalent, with its 4f electrons held in the core, so their levels are left out of the gap. The blank's layer has as many cations as this one. What HSE06 adds to the blank is taken from a blank with eight. No cell was tested for whether bonds still join the silica to the hafnia.", "check_against_measurements": "At this dose the method failed its check. With La, Al and Y, mean shifts from the blank were 0.37 V off, where predicting no shift gives 0.29, though the three came out in the measured order. From the stack with no layer, which wasn't the check's zero, they were 0.20 V off. The measured values were interpolated or scaled from other doses, and the other elements and quantities are unchecked at this one. No measured shift was compared for Tb.", "limits": "There is no silicon channel, gate metal or fixed charge, and the layer was put at the interface by hand. The potentials have no explicit long-range electrostatics. PET-MAD's energies favour large dipoles more than r²SCAN's do, so it probably exaggerates differences between layers. The slab's free faces can set its gap. The melt's height is fixed by an assumed volume for each oxide, which the added thickness mostly repeats.", "note": "This is one small glass. Its step scatters from glass to glass by 0.6 to 1.2 V, depending on the layer, so only the mean of many is a prediction. A state's shares are as our DFT code divides it among the atoms, and another division would give other shares.", "caution": "Some of these results are doubtful; see the notes after them.", "zero_of_the_shifts": "The blank only adds HfO₂ to HfO₂, which should shift nothing, yet its vacuum step lies 0.41 ± 0.05 V from that of the stack with no layer, for an unknown cause. So the zero of these shifts is unsure by about that much, and those from the blank were mostly more negative than the measured ones.", "threshold_shift_of_all_cells_V": {"mean": -0.633, "standard_error": 0.089, "cells": 128, "mean_from_the_stack_with_no_layer": -0.223}, "r2SCAN": {"vacuum_step_hafnia_less_silica_eV": -0.321, "slab_gap_eV": 4.353, "highest_filled_state_shares": {"O": 0.95, "Si": 0.0, "Hf": 0.02, "Tb": 0.03}, "lowest_empty_state_shares": {"O": 0.69, "Si": 0.19, "Hf": 0.02, "Tb": 0.11}, "threshold_shift_V": -1.148, "largest_force_left_eV_per_angstrom": 0.716, "dopants": {"Tb": {"effective_coordination_number": 5.3, "oxygen_bond_angstrom": 2.278, "share_of_its_oxygens_on_Si": 0.35, "share_of_its_oxygens_on_Hf": 0.6}}, "Si_O_Si_bridges": 42, "oxygens_on_one_Si": 12, "O_O_bonds": 0}, "structure_from_the_learned_potentials": {"cell_angstrom": [10.5, 10.5, 31.0], "elements": "O O Si O O O O O O O Si O O O Si Si O O Si Si O O Si Si O O Si O Si Si O Si Si Si Si Si O Si Si O Si O Si O O O O O Si O O O O O O Si O O O O O O O Si O O Si O O O O O O Hf Hf Hf O O O Hf O O O O O Hf O O O Hf Hf Hf O O O Hf O O O O O Hf O O O O O O O Hf O O O O Hf O Hf O O Hf Hf O O O Hf O O O O O Hf O Hf Hf Hf Hf O Hf O O O Hf O Hf Tb O Tb O O Tb O Tb O O O Tb Tb O Tb O O Tb O Tb O Tb O O Tb O O Tb O O", "tags": "101000101101001011110110100000111000111111111010111100001000001000010111221122212111221111121222212112122121221211111212211122222221111211122221111111111111111111111111111111", "positions_angstrom": [[8.599, 8.819, 10.223], [10.096, 2.97, 6.25], [1.361, 9.788, 11.473], [10.276, 7.886, 8.373], [8.275, 9.634, 7.73], [0.673, 5.413, 7.492], [8.378, 5.118, 10.465], [6.567, 9.819, 5.585], [1.088, 6.326, 9.916], [1.955, 0.555, 12.252], [7.968, 6.648, 6.599], [4.889, 5.01, 14.618], [10.433, 0.871, 7.795], [6.603, 4.826, 8.591], [8.722, 7.424, 14.291], [10.237, 1.318, 6.24], [9.421, 2.246, 13.26], [0.006, 3.466, 15.318], [8.272, 1.75, 12.232], [1.51, 5.028, 10.734], [8.426, 7.992, 5.743], [3.672, 2.194, 11.346], [9.198, 2.599, 14.853], [3.906, 7.888, 8.149], [4.323, 7.025, 12.086], [9.047, 0.356, 5.616], [1.273, 0.52, 8.626], [5.052, 3.951, 6.77], [8.095, 9.594, 6.117], [8.754, 8.41, 8.682], [6.019, 4.526, 11.33], [5.175, 7.89, 10.928], [3.161, 2.659, 9.888], [2.573, 0.771, 6.086], [4.541, 2.48, 7.22], [5.128, 10.182, 6.25], [2.173, 8.437, 11.827], [2.947, 1.757, 12.748], [8.874, 9.19, 11.764], [6.825, 2.086, 12.863], [6.756, 5.329, 10.173], [7.396, 6.457, 14.554], [2.773, 7.15, 12.573], [2.694, 4.218, 10.026], [1.982, 5.73, 12.145], [2.347, 10.496, 7.521], [7.943, 3.633, 15.002], [4.578, 6.407, 8.0], [9.317, 3.825, 10.236], [0.219, 4.105, 11.059], [6.332, 6.906, 10.366], [8.653, 2.448, 10.812], [7.896, 7.128, 8.168], [5.435, 1.147, 6.932], [3.135, 2.264, 6.424], [9.962, 4.317, 7.212], [8.096, 0.095, 12.142], [4.354, 2.448, 8.827], [2.32, 7.533, 7.91], [6.473, 6.124, 6.242], [8.878, 5.3, 6.489], [1.109, 0.936, 5.405], [4.188, 8.326, 9.691], [0.96, 6.769, 8.386], [9.624, 3.639, 8.659], [4.681, 8.892, 7.135], [5.628, 5.337, 7.393], [1.844, 1.872, 9.344], [3.78, 10.468, 5.326], [10.395, 9.56, 12.059], [4.306, 3.478, 17.079], [1.19, 9.969, 9.858], [5.704, 5.66, 23.663], [6.959, 2.158, 25.245], [8.438, 3.893, 19.64], [3.114, 3.603, 20.308], [8.427, 5.662, 23.85], [5.705, 2.159, 23.662], [5.667, 0.41, 25.619], [3.164, 7.704, 20.022], [5.665, 7.415, 25.619], [1.958, 1.898, 20.271], [5.774, 1.18, 16.83], [6.936, 4.266, 20.978], [0.412, 3.911, 25.611], [9.544, 7.411, 24.138], [4.681, 2.447, 19.663], [2.048, 9.43, 20.286], [4.449, 3.919, 21.972], [5.856, 2.695, 18.06], [8.733, 0.47, 19.814], [6.961, 9.157, 25.245], [6.784, 7.3, 20.918], [3.18, 2.162, 23.859], [5.708, 9.156, 23.661], [9.542, 3.911, 24.137], [0.413, 0.41, 25.612], [2.706, 7.058, 14.172], [8.429, 9.16, 23.851], [9.674, 3.915, 22.079], [0.546, 9.389, 16.843], [4.291, 7.414, 24.149], [9.776, 9.138, 19.977], [8.109, 7.409, 25.668], [2.854, 3.911, 25.671], [1.63, 7.109, 21.242], [5.666, 3.913, 25.62], [2.392, 7.279, 18.241], [8.107, 3.911, 25.663], [1.704, 9.16, 25.244], [4.393, 7.47, 21.972], [0.412, 7.411, 25.612], [2.089, 4.353, 18.767], [7.313, 2.006, 19.399], [5.596, 5.703, 21.449], [1.65, 4.118, 21.6], [0.498, 2.331, 21.576], [0.455, 5.655, 23.655], [9.721, 7.423, 22.045], [1.705, 5.658, 25.243], [6.961, 5.661, 25.244], [9.944, 0.734, 18.229], [4.648, 0.332, 22.027], [6.979, 4.433, 18.135], [9.542, 0.412, 24.139], [3.177, 9.163, 23.859], [2.853, 0.411, 25.674], [3.178, 5.662, 23.857], [0.452, 2.159, 23.657], [8.108, 0.409, 25.666], [4.293, 0.412, 24.15], [10.121, 0.402, 21.868], [9.174, 10.092, 16.725], [0.52, 8.974, 21.521], [5.679, 9.173, 21.464], [4.294, 3.913, 24.148], [9.464, 5.622, 20.02], [0.897, 3.643, 17.311], [5.641, 9.294, 15.043], [0.454, 9.156, 23.657], [8.425, 2.16, 23.85], [1.706, 2.16, 25.243], [2.852, 7.411, 25.672], [0.252, 5.651, 21.578], [3.748, 5.57, 17.507], [4.208, 5.68, 19.88], [8.456, 7.544, 19.503], [1.78, 1.944, 17.023], [9.518, 3.966, 17.83], [5.969, 2.045, 21.413], [9.617, 2.328, 20.164], [5.417, 9.425, 17.335], [7.193, 10.452, 21.112], [4.056, 1.122, 13.764], [5.683, 9.159, 11.736], [3.693, 1.603, 15.991], [5.114, 7.153, 14.73], [3.46, 10.325, 17.201], [0.686, 7.296, 16.678], [8.502, 7.966, 12.744], [4.796, 8.91, 19.646], [5.93, 0.014, 13.34], [9.231, 6.912, 17.515], [6.39, 4.254, 13.432], [8.773, 8.718, 15.252], [8.186, 5.269, 16.505], [10.045, 6.481, 14.639], [5.089, 7.186, 16.871], [1.665, 0.173, 18.386], [7.778, 9.617, 18.207], [8.94, 1.217, 15.62], [1.367, 4.846, 14.184], [2.269, 2.972, 13.543], [1.755, 5.225, 16.29]]}, "structure_after_r2SCAN": {"cell_angstrom": [10.5, 10.5, 31.0], "elements": "O O Si O O O O O O O Si O O O Si Si O O Si Si O O Si Si O O Si O Si Si O Si Si Si Si Si O Si Si O Si O Si O O O O O Si O O O O O O Si O O O O O O O Si O O Si O O O O O O Hf Hf Hf O O O Hf O O O O O Hf O O O Hf Hf Hf O O O Hf O O O O O Hf O O O O O O O Hf O O O O Hf O Hf O O Hf Hf O O O Hf O O O O O Hf O Hf Hf Hf Hf O Hf O O O Hf O Hf Tb O Tb O O Tb O Tb O O O Tb Tb O Tb O O Tb O Tb O Tb O O Tb O O Tb O O", "tags": "101000101101001011110110100000111000111111111010111100001000001000010111221122212111221111121222212112122121221211111212211122222221111211122221111111111111111111111111111111", "positions_angstrom": [[8.561, 8.884, 10.156], [10.096, 2.97, 6.25], [1.259, 9.541, 11.356], [10.276, 7.886, 8.373], [8.275, 9.634, 7.73], [0.673, 5.413, 7.492], [8.256, 4.973, 10.554], [6.567, 9.819, 5.585], [0.973, 6.213, 9.9], [2.19, 0.125, 12.076], [7.968, 6.648, 6.599], [4.452, 4.938, 14.645], [10.433, 0.871, 7.795], [6.603, 4.826, 8.591], [8.391, 6.88, 13.794], [10.237, 1.318, 6.24], [8.97, 2.277, 13.051], [-0.692, 2.702, 15.234], [7.962, 1.641, 11.922], [1.392, 4.935, 10.749], [8.426, 7.992, 5.743], [3.586, 2.215, 11.375], [8.429, 2.132, 14.648], [3.906, 7.888, 8.149], [4.019, 6.678, 11.867], [9.047, 0.356, 5.616], [1.273, 0.52, 8.626], [5.052, 3.951, 6.77], [8.095, 9.594, 6.117], [8.754, 8.41, 8.682], [5.766, 4.404, 11.176], [5.025, 7.725, 11.008], [3.15, 2.655, 9.888], [2.573, 0.771, 6.086], [4.541, 2.48, 7.22], [5.128, 10.182, 6.25], [1.857, 8.057, 11.553], [2.926, 1.441, 12.656], [8.802, 9.115, 11.71], [6.495, 1.945, 12.438], [6.656, 5.266, 10.189], [6.981, 6.043, 13.987], [2.526, 6.944, 12.528], [2.606, 4.187, 10.015], [1.74, 5.476, 12.262], [2.347, 10.496, 7.521], [7.225, 3.19, 14.896], [4.578, 6.407, 8.0], [9.208, 3.722, 10.202], [0.104, 3.955, 11.098], [6.266, 6.842, 10.422], [8.545, 2.271, 10.547], [7.896, 7.128, 8.168], [5.435, 1.147, 6.932], [3.135, 2.264, 6.424], [9.962, 4.317, 7.212], [7.949, -0.016, 12.029], [4.354, 2.448, 8.827], [2.32, 7.533, 7.91], [6.473, 6.124, 6.242], [8.878, 5.3, 6.489], [1.109, 0.936, 5.405], [4.22, 8.347, 9.692], [0.96, 6.769, 8.386], [9.624, 3.639, 8.659], [4.681, 8.892, 7.135], [5.628, 5.337, 7.393], [1.846, 1.837, 9.368], [3.78, 10.468, 5.326], [10.305, 9.549, 12.06], [3.723, 3.145, 16.79], [1.063, 9.905, 9.779], [5.054, 5.262, 23.177], [6.309, 1.76, 24.759], [7.897, 3.507, 19.376], [2.534, 3.289, 19.798], [7.778, 5.264, 23.364], [5.055, 1.761, 23.177], [5.017, 0.011, 25.134], [2.574, 7.216, 19.45], [5.016, 7.017, 25.133], [1.419, 1.53, 19.822], [5.2, 0.877, 16.508], [6.345, 3.849, 20.664], [-0.238, 3.513, 25.125], [8.894, 7.012, 23.652], [4.092, 2.057, 19.246], [1.54, 9.006, 19.854], [3.803, 3.54, 21.501], [5.306, 2.399, 17.725], [8.166, 0.104, 19.362], [6.312, 8.759, 24.759], [6.188, 6.903, 20.525], [2.53, 1.763, 23.373], [5.058, 8.757, 23.175], [8.892, 3.512, 23.651], [-0.237, 0.012, 25.126], [2.62, 7.302, 14.08], [7.779, 8.761, 23.365], [9.038, 3.496, 21.539], [-0.137, 9.026, 16.508], [3.642, 7.015, 23.663], [9.343, 8.841, 19.439], [7.459, 7.01, 25.182], [2.204, 3.512, 25.185], [1.023, 6.692, 20.674], [5.016, 3.515, 25.134], [1.85, 6.917, 17.618], [7.457, 3.512, 25.177], [1.054, 8.761, 24.759], [3.763, 7.052, 21.511], [-0.238, 7.012, 25.126], [1.423, 4.156, 18.383], [6.756, 1.656, 19.059], [4.983, 5.301, 20.982], [1.062, 3.728, 21.14], [-0.042, 1.935, 21.094], [-0.195, 5.256, 23.169], [9.127, 7.068, 21.521], [1.056, 5.26, 24.757], [6.311, 5.262, 24.758], [9.122, 0.415, 17.593], [4.02, -0.085, 21.56], [6.337, 4.162, 17.942], [8.893, 0.013, 23.653], [2.527, 8.765, 23.373], [2.203, 0.013, 25.188], [2.528, 5.264, 23.371], [-0.198, 1.76, 23.171], [7.459, 0.011, 25.18], [3.643, 0.013, 23.664], [9.505, 0.017, 21.376], [8.433, 9.58, 16.304], [-0.007, 8.591, 21.041], [5.056, 8.743, 21.021], [3.644, 3.515, 23.662], [8.893, 5.256, 19.598], [0.248, 3.319, 17.046], [5.95, 8.981, 15.14], [-0.196, 8.758, 23.171], [7.775, 1.762, 23.365], [1.056, 1.762, 24.757], [2.202, 7.012, 25.186], [-0.308, 5.257, 21.105], [3.232, 5.27, 16.662], [3.639, 5.291, 19.393], [7.931, 7.201, 19.195], [1.185, 1.633, 16.851], [8.824, 3.676, 17.482], [5.359, 1.627, 20.978], [9.182, 1.926, 19.593], [4.881, 9.112, 17.171], [6.592, 9.995, 20.597], [4.103, 0.984, 13.67], [5.44, 8.792, 12.161], [3.062, 1.307, 15.754], [4.912, 7.126, 14.398], [2.846, 9.944, 16.814], [0.081, 6.943, 16.069], [8.358, 7.733, 12.389], [4.187, 8.469, 19.229], [6.035, -0.095, 13.582], [8.705, 6.546, 17.147], [5.765, 3.975, 13.277], [8.682, 8.025, 14.891], [7.421, 5.007, 16.312], [9.6, 5.799, 14.012], [4.756, 6.913, 16.545], [1.008, -0.259, 17.982], [7.186, 9.153, 17.878], [7.983, 0.591, 14.891], [0.346, 3.923, 13.71], [1.944, 2.357, 13.549], [1.048, 4.686, 15.696]]}, "notes_on_the_results": {"known_limit": "Where our DFT code holds a lanthanide's 4f shell in the core, it uses pslibrary's PAW files with an added f projector. That projector was set by agreement with VASP, so a repeat in VASP isn't wholly independent. "}, "run_times": ["melt and quench of 2 cells with the learned potential PET-MAD, 64 runs (174 atoms): 2,714 to 5,619 s each on 4 vCPUs (AMD EPYC, Intel Xeon).", "r²SCAN relaxation in our DFT code, 128 runs (174 atoms): 144 to 793 s each on 16 vCPUs (AMD EPYC, Intel Xeon).", "HSE06 single point in our DFT code, 4 runs (174 atoms): 538 to 1,112 s each on 16 vCPUs (AMD EPYC, Intel Xeon)."]}